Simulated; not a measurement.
{"formula": "MgI2·8H2O", "space_group": "Cmce", "property": "spin–orbit splittings at the band edges", "method": {"name": "r²SCAN with spin–orbit coupling", "program": "dft", "known_error": "In our tests on 11 semiconductors with no atom heavier than tellurium, r²SCAN's split-off energies were typically 5% under the measured ones (in Carrier and Wei, arXiv:cond-mat/0403409), while its gaps are usually too narrow, and its spin splittings have had only one test against measurement (Sakano et al., arXiv:1205.3005)."}, "notes": ["The bands, and so the gap, were made self-consistent with spin–orbit coupling, with no atom moved.", "The crystal has an inversion, which with time reversal keeps every level twofold, so no band's spins are split.", "Coordinates of k are in the reciprocal axes of the conventional cell.", "The remaining notes are on the crystal's structure and ground state.", "In a crystal of molecules, the gap in r²SCAN+rVV10 was typically 35 to 45% narrower than by G₀W₀ in our tests.", "With spin–orbit coupling a gap in r²SCAN+rVV10 is usually too narrow, so it needn't be nearer the real one than the gap without."], "values": {"r²SCAN_gap_without_the_coupling_eV": 4.46, "r²SCAN_gap_with_the_coupling_eV": 4.25, "valence_top_at": "zone-boundary point k = (0, 1, 0)", "conduction_bottom_at": "Γ", "valence_spin_splitting_meV": 0, "valence_spin_splitting_coefficient_α_eV_Å": 0, "conduction_spin_splitting_meV": 0, "conduction_spin_splitting_coefficient_α_eV_Å": 0}, "structure": {"cell": {"a": 8.232, "b": 16.072, "c": 9.373}, "sites": [["Mg", "4a", 0, 0, 0], ["O", "8d", 0.2514, 0, 0], ["O", "8e", 0.25, 0.1524, 0.25], ["O", "8f", 0, 0.0437, 0.205], ["O", "8f", 0, 0.1182, 0.9211], ["H", "8f", 0, 0.1307, 0.8193], ["H", "8f", 0, 0.1717, 0.9698], ["H", "16g", 0.0939, 0.0791, 0.226], ["H", "16g", 0.1788, 0.0461, 0.5276], ["H", "16g", 0.2218, 0.1885, 0.3292], ["I", "8f", 0, 0.1801, 0.5637]], "relaxed_in": "r²SCAN+rVV10", "starting_structure": "a calculated one from the Materials Project"}, "ground_state": {"method": "r²SCAN+rVV10", "program": "dft", "energy_above_hull_meV_per_atom": 3, "magnetic_order": "none"}, "notes_on_the_results": {"notes": ["Without the coupling, neither edge is a threefold level that lies clear of the other bands, so no split-off energy is given."]}, "run_times": {"this_property": ["r²SCAN single point, 2 runs (54 atoms): 7 s (3×3×3 k-mesh) and 8 s (72 k-points) on 16 vCPUs (AMD EPYC).", "r²SCAN single point with band energies, 3 runs (54 atoms, 3×3×3 k-mesh): from 7 s (bands at 8 k-points) to 13 s (bands at 46 k-points) on 16 vCPUs (AMD EPYC), summing to 28 s.", "r²SCAN+SOC single point with band energies (54 atoms, 3×3×3 k-mesh, with a search for the band edges over many further k-points): 21 s on 16 vCPUs (AMD EPYC).", "Together these used 17 vCPU-minutes."]}}